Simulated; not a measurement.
{"defect": "a vacancy of O", "place": "0.7 Å into the amorphous SiO₂ from interface 2, Ge(001) under SiO₂", "stack": "SiO₂ on Ge(001)", "series": ["the O vacancy in a stack of SiO₂ on Ge(001), by its depth at interface 2, Ge(001) under SiO₂"], "model": "The clean cell has 201 atoms and is 11.4 × 11.4 Å in the plane. It repeats 17 Å of Ge and 12 Å of amorphous SiO₂, with no vacuum. In the plane the Ge has r²SCAN's lattice constant (a = 5.677 Å). The film is one small, fully bonded network of about 2.2 g/cm³, which stands in for the glass. The channel's atoms with one, two and three bonds to O number 2, 5 and 0 at interface 1, and 2, 6 and 0 at interface 2. The cell is one of 48 networks that were annealed by switching bonds under a model of springs, with four H atoms on chosen sorts of site. The learned potential PET-MAD relaxed the lowest, and r²SCAN chose among eight for a low energy, a clean gap, a small field in the channel and a usual density. The cell was aged until 47 anneals and pushes with PET-MAD proposed nothing that r²SCAN put 0.01 eV lower. r²SCAN then relaxed its atoms and its period. A real interface has many local structures, and this is only one.", "method": "Plane-wave PAW DFT in our DFT code, with waves that fade out about a cutoff of 510 eV and end at 561, the one k-point (¼, ¼, ¼) and 0.01 eV of Gaussian smearing. The meta-GGA r²SCAN and the screened hybrid HSE06 each relaxed all the atoms, at a fixed lattice. The learned potential PET-MAD, which knows no charge, relaxed 48 starts near this site and proposed 14 forms. Rough neutral single points, and then the relaxed states' orbitals, suggested which charges could be stable with the Fermi level between about -1.6 and 2.5 eV on HSE06's scale below. No charge past ±4 was tried, nor past ±2 in a cell that differs from the clean one only by an O atom or an added H. r²SCAN relaxed the likeliest forms, and some that were built by rule, with the charge +2, +1 or 0. In each charge that it held, it also relaxed any new form among the lowest two that another learned potential found from those forms and 32 or more distortions. That search had two rounds, whose starts and forms are counted together, repeats included. The second had more and other distortions, and handed up to twice as many forms to r²SCAN. In the end each charge's Gaussian was moved across the layers from the defect's centre, by its fitted dipole over that charge and by 4 Å at most. The dipole was fitted again there, and that correction is the one used unless it gave a lower energy. The forms were then ranked again. HSE06 relaxed the lowest of them and further starts, with the charge +2, +1 or 0. Each charge's lowest state was then solved again, in every functional, with a free spin and a search for lower electronic states. A charge counts only if it stays at the defect. Its periodic images are removed by this study's own solution of Komsa and Pasquarello's model, with a Gaussian charge and a fitted dipole between layers of calculated permittivity, lined up at the far atoms. As a check, HSE06 relaxed each state again in a cell of twice the area, without that search. A layer's band edges are calculated apart, in the same functional on a k-mesh, and lined up by the potential at its inner atoms. They are the bulk material's, and lack a thin layer's confinement, though a monolayer's are those of the lone sheet. A crystal's have r²SCAN's shift from spin–orbit coupling, which nothing else has, and a glass's lie in the tails of its bands. No energy has vibrations or temperature.", "known_errors": "Against 10 measured levels of dangling bonds at Si and SiC under SiO₂, HSE06 was 0.58 eV off on average (28% of the gap). That failed our check, as it did no better between like cases than predicting no change. On Si its +1/0 levels were on average 0.31 eV too low (28%), and its 0/−1 levels 0.13 eV too high (12%). On SiC those of a C adatom over a second-layer C, which may not be the measured centre, were 2.01 eV too high (62%). Against 46 measured levels of main-group defects in bulk crystals, placed in the middle of such stacks' channels, HSE06 gave a value for 43, and was 0.13 eV off on average (7% of the gap). That missed our marks, but beat predicting no change between like cases. Against 24 measured levels of transition metals placed likewise, HSE06 was 0.18 eV off on average (13% of the gap). That passed our check. Against 9 measured levels in insulators, which are less surely assigned, HSE06 gave a value for 7, and was 0.54 eV off on average (8% of the insulator's calculated gap), mostly too low. That missed our marks, but beat predicting no change between like cases. Against 36 measured valence offsets at insulators, HSE06 was 0.73 eV off on average (36% of their size), mostly too low. That missed our marks, but beat predicting no change between like cases. HSE06's isotropic hyperfine couplings were a median of 22% from 9 measured ones. That missed our marks, but beat predicting no change between like cases. A 4×4 k-mesh moved r²SCAN's formation energies of seven defects by up to 0.03 eV (about 1%) in a stack on Si that is 12 Å wide, and a Si vacancy's by 0.18 eV (about 5%) in one of 11 Å. The search for forms had one round unless the method says two, and it can miss a lower one, above all in a glass. After one round, a harder search put some charge over 0.1 eV lower in r²SCAN in 18 of 70 random defects, by 0.55 eV on average (19% of those formation energies) and up to 1.3. After two, a third round did so in 8 of 50 others, by 0.47 eV on average (23% of those formation energies) and up to 1.0. A state with fewer than two unpaired electrons had our DFT code's light search for lower electronic states, and its standard one lowered none of 180 such states. In 139 defects, VASP's r²SCAN levels on the same structures differed by 0.02 eV on average (0.8% of the first layer's HSE06 gap).", "notes": ["The defect may have further levels in its own layer's wider gap, since a charge whose orbital lies in the bands of Ge can't be kept on it here.", "At a level outside the gap of Ge, one of the two charges would in time give its carrier to those bands. It stays at the defect here, since this thin cell's gap is wider or its own atoms hold it."], "conventions": "Edges, levels and orbitals count from each functional's own valence edge of Ge, where that layer comes nearest to the defect. A formation energy has the Fermi level there, and exchanges atoms with O₂ molecules. Atoms keep their numbers in the clean stack. The near atoms' places count from the defect's centre, with z across the layers. Each is at its periodic image nearest that, so a bond may cross the cell's edge. An IAO charge is an atom's charge in our DFT code's intrinsic atomic orbitals. A distortion includes any shift of whole layers against each other, which so small a cell can exaggerate.", "the_site_in_the_clean_stack_in_HSE06": {"atoms": [{"atom": "O142", "bonds_angstrom": ["Si 1.606", "Ge 1.763"], "bond_angles_degrees": [135.0], "iao_charge": -0.85}], "distances_between_its_neighbours_angstrom": [3.11]}, "band_edges_eV": {"HSE06": {"Ge": {"valence": 0.0, "conduction": 0.67}, "amorphous SiO₂": {"valence": -3.74, "conduction": 3.73}}, "HISS": {"Ge": {"valence": 0.0, "conduction": 0.93}, "amorphous SiO₂": {"valence": -4.25, "conduction": 4.29}}, "TASK": {"Ge": {"valence": 0.0, "conduction": 0.73}, "amorphous SiO₂": {"valence": -3.39, "conduction": 5.11}}, "r²SCAN": {"Ge": {"valence": 0.0, "conduction": 0.26}, "amorphous SiO₂": {"valence": -3.07, "conduction": 3.3}}, "G₀W₀ from HSE06, in the bulk crystal, on HSE06's scale, with no like correction to the defect's levels": {"known_error": "G₀W₀'s edges aren't shown to be better than the hybrids'.", "Ge": {"valence": -0.51, "conduction": 0.27}}}, "lowest held charges as the Fermi level rises through the gap of Ge": {"HSE06": ["0"], "HISS": ["0"], "TASK": ["0"], "r²SCAN": ["0"]}, "charge_transition_levels": [{"charges": "+2/+1", "eV": {"HSE06": -0.22, "HISS": -0.13, "TASK": -0.5, "r²SCAN": -0.42}, "against Ge": {"under the valence edge": ["HSE06", "HISS", "TASK", "r²SCAN"]}, "in_HSE06": {"both_charges_can_be_the_lowest": false, "mass_weighted_distortion_angstrom_root_u": 5.1, "from the edges of Ge, eV": {"over_valence": -0.22, "under_conduction": 0.89}, "from the edges of amorphous SiO₂, eV": {"over_valence": 3.52, "under_conduction": 3.95}, "at the fixed atoms of charge +2": {"vertical_level_eV": 0.23, "relaxation_energy_eV": 0.46}, "eV in a cell of twice the area": -0.34}}, {"charges": "+2/0", "eV": {"HSE06": -1.0, "HISS": -0.89, "TASK": -1.22, "r²SCAN": -1.17}, "against Ge": {"under the valence edge": ["HSE06", "HISS", "TASK", "r²SCAN"]}, "in_HSE06": {"both_charges_can_be_the_lowest": true, "mass_weighted_distortion_angstrom_root_u": 12.4, "note": "The two charges differ in their bonds, so the distortion and any relaxation energy include that rebonding, which may have a barrier.", "from the edges of Ge, eV": {"over_valence": -1.0, "under_conduction": 1.66}, "from the edges of amorphous SiO₂, eV": {"over_valence": 2.75, "under_conduction": 4.72}, "eV in a cell of twice the area": -1.05}}, {"charges": "+1/0", "eV": {"HSE06": -1.77, "HISS": -1.64, "TASK": -1.95, "r²SCAN": -1.91}, "against Ge": {"under the valence edge": ["HSE06", "HISS", "TASK", "r²SCAN"]}, "in_HSE06": {"both_charges_can_be_the_lowest": false, "mass_weighted_distortion_angstrom_root_u": 9.6, "that without the shift of the whole Ge against the rest": 8.7, "note": "The two charges differ in their bonds, so the distortion and any relaxation energy include that rebonding, which may have a barrier.", "from the edges of Ge, eV": {"over_valence": -1.77, "under_conduction": 2.43}, "from the edges of amorphous SiO₂, eV": {"over_valence": 1.98, "under_conduction": 5.5}, "eV in a cell of twice the area": -1.76}}], "U = E(q+1) + E(q−1) − 2E(q), in eV, by q": {"+1": {"HSE06": -1.54, "HISS": -1.51, "TASK": -1.45, "r²SCAN": -1.49}}, "charge_states": [{"charge": "+2", "formation_energy_eV": {"HSE06": 6.03, "HISS": 6.17, "r²SCAN": 6.52}, "in_HSE06": {"net_spin_moment_mu_B": 0, "atoms": [{"atom": "Si127", "bonds_angstrom": {"O186": 1.585, "O183": 1.603, "O143": 1.613, "O168": 1.791}, "bond_angles_degrees": [86.5, 99.2, 108.5, 115.3, 120.8, 124.5], "iao_charge": 1.83, "iao_charge_in_the_clean_stack": 1.82}, {"atom": "Ge6", "bonds_angstrom": {"O155": 1.741, "Ge9": 2.416, "Ge16": 2.428}, "bond_angles_degrees": [113.0, 113.7, 123.8], "iao_charge": 0.72, "iao_charge_in_the_clean_stack": 0.94}], "distances_across_the_defect_angstrom": {"Si127–Ge6": 4.36}, "new_bonds_angstrom": {"Si127–O168": 1.79}, "largest_move_of_a_host_atom_angstrom": {"within 5 Å": 0.96, "beyond": 0.25}, "localised_orbitals": [{"eV": 0.2, "spin": "both", "filling": 0.0, "share_on_the_near_atoms": 0.63, "largest_shares": {"Ge6": 0.42}}], "included_correction_for_periodic_images_eV": 0.36, "near_atoms_angstrom": {"Ge6": [0.17, 0.86, 2.03], "Si127": [-1.19, 0.84, -2.11], "O155": [1.2, 1.96, 1.17], "O183": [-1.86, 1.71, -0.94], "O186": [-1.75, -0.64, -2.02], "O143": [0.35, 0.97, -2.57], "O148": [-2.62, -1.75, 0.23], "Ge9": [1.35, -0.98, 3.05], "Si122": [-3.09, -1.15, -1.17], "O145": [0.74, -3.57, 0.54], "O191": [3.0, -2.36, 0.12], "Ge16": [-1.75, 1.96, 3.04], "Si116": [-3.53, 1.76, -1.02], "O156": [-3.98, 0.21, -0.98], "Ge1": [3.31, -1.77, 1.78], "O168": [-1.58, 1.88, -3.51], "Si130": [0.12, 1.97, -3.86], "Ge3": [2.41, 3.16, 1.82]}}, "change of HSE06's formation energy in a cell of twice the area, eV": 0.13}, {"charge": "+1", "formation_energy_eV": {"HSE06": 5.8, "HISS": 6.04, "r²SCAN": 6.1}, "in_HSE06": {"net_spin_moment_mu_B": 1, "atoms": [{"atom": "Si127", "bonds_angstrom": {"O186": 1.584, "O183": 1.598, "O143": 1.614, "O168": 1.813}, "bond_angles_degrees": [85.8, 97.8, 109.8, 115.2, 119.5, 125.4], "iao_charge": 1.82, "iao_charge_in_the_clean_stack": 1.82}, {"atom": "Ge6", "bonds_angstrom": {"O155": 1.786, "Ge9": 2.475, "Ge16": 2.489}, "bond_angles_degrees": [105.9, 107.7, 107.8], "iao_charge": 0.48, "iao_charge_in_the_clean_stack": 0.94}], "distances_across_the_defect_angstrom": {"Si127–Ge6": 3.84}, "new_bonds_angstrom": {"Si127–O168": 1.81}, "largest_move_of_a_host_atom_angstrom": {"within 5 Å": 0.93, "beyond": 0.25}, "hirshfeld_spins": {"Ge6": 0.47, "Ge9": 0.09, "Ge16": 0.08}, "hyperfine_couplings_MHz": [{"atom": "Ge6", "isotope": "Ge-73", "isotropic": -204.0, "principal_values": [-248.9, -181.6, -181.5]}, {"atom": "O155", "isotope": "O-17", "isotropic": -37.6, "principal_values": [-53.9, -30.1, -28.9]}, {"atom": "Ge9", "isotope": "Ge-73", "isotropic": -15.4, "principal_values": [-25.1, -11.0, -10.2]}, {"atom": "Ge16", "isotope": "Ge-73", "isotropic": -13.4, "principal_values": [-22.6, -9.3, -8.4]}], "localised_orbitals": [{"eV": -0.73, "spin": "up", "filling": 1.0, "share_on_the_near_atoms": 0.46, "largest_shares": {"Ge6": 0.24, "Ge9": 0.07, "Ge16": 0.06, "Ge17": 0.04}}, {"eV": 0.44, "spin": "down", "filling": 0.0, "share_on_the_near_atoms": 0.62, "largest_shares": {"Ge6": 0.34, "Ge9": 0.09, "Ge16": 0.09}}], "included_correction_for_periodic_images_eV": 0.18, "near_atoms_angstrom": {"Ge6": [0.08, 0.71, 1.55], "Si127": [-1.19, 0.85, -2.07], "O155": [1.22, 1.98, 1.04], "O186": [-1.75, -0.63, -2.0], "O183": [-1.88, 1.75, -0.95], "O143": [0.35, 0.98, -2.55], "O148": [-2.64, -1.74, 0.25], "Ge9": [1.31, -0.87, 3.01], "Si122": [-3.09, -1.14, -1.15], "O145": [0.73, -3.59, 0.55], "O191": [3.01, -2.37, 0.16], "Ge16": [-1.63, 1.87, 2.95], "Si116": [-3.55, 1.78, -1.0], "O156": [-3.99, 0.22, -0.99], "Ge1": [3.26, -1.78, 1.83], "O168": [-1.59, 1.89, -3.5], "Ge3": [2.37, 3.1, 1.8], "Si130": [0.11, 1.97, -3.84]}}, "change of HSE06's formation energy in a cell of twice the area, eV": 0.01}, {"charge": "0", "formation_energy_eV": {"HSE06": 4.03, "HISS": 4.39, "r²SCAN": 4.19}, "in_HSE06": {"net_spin_moment_mu_B": 0, "atoms": [{"atom": "Si127", "bonds_angstrom": {"O186": 1.621, "O143": 1.626, "O183": 1.636, "Ge6": 2.476}, "bond_angles_degrees": [96.1, 107.6, 107.9, 109.5, 115.7, 118.9], "iao_charge": 1.5, "iao_charge_in_the_clean_stack": 1.82}, {"atom": "Ge6", "bonds_angstrom": {"O155": 1.785, "Si127": 2.476, "Ge9": 2.517, "Ge16": 2.54}, "bond_angles_degrees": [94.1, 100.5, 103.9, 106.2, 111.2, 136.9], "iao_charge": 0.42, "iao_charge_in_the_clean_stack": 0.94}], "distances_across_the_defect_angstrom": {"Si127–Ge6": 2.48}, "new_bonds_angstrom": {"Ge6–Si127": 2.48}, "largest_move_of_a_host_atom_angstrom": {"within 5 Å": 0.4, "beyond": 0.18}, "included_correction_for_periodic_images_eV": 0.0, "near_atoms_angstrom": {"Ge6": [0.13, 0.73, 1.23], "Si127": [-0.68, 0.68, -1.11], "O186": [-1.46, -0.68, -1.56], "O143": [0.34, 1.08, -2.31], "O155": [1.3, 2.04, 0.93], "O183": [-1.8, 1.86, -0.93], "Ge9": [1.26, -0.87, 2.82], "O148": [-2.75, -1.7, 0.38], "Si122": [-2.96, -1.1, -1.07], "Ge16": [-1.59, 1.78, 2.78], "O145": [0.79, -3.56, 0.58], "O191": [3.07, -2.39, 0.1], "O156": [-3.86, 0.27, -1.07], "Si116": [-3.43, 1.84, -1.13], "Si130": [0.02, 1.97, -3.63], "Ge1": [3.28, -1.79, 1.78], "Ge3": [2.42, 3.12, 1.77]}}, "change of HSE06's formation energy in a cell of twice the area, eV": 0.02}], "to_add_to_HSE06's_formation_energies_eV": {"with O from amorphous SiO₂ that is in equilibrium with the element Si": -4.29}, "agreement_of_the_functionals": {"formation_energies_of_one_sign": "3 of 3"}, "run_times": ["r²SCAN relaxation in our DFT code, 11 runs (200 to 201 atoms): 65 to 1,081 s each on 16 vCPUs (AMD EPYC, Intel Xeon).", "search of the defect's forms with the learned potential PET-MAD, 2 runs (200 atoms): 199 to 277 s each on 16 vCPUs (AMD EPYC, Intel Xeon).", "r²SCAN single point with a search for lower states in our DFT code, 4 runs (200 to 201 atoms): 143 to 530 s each on 16 vCPUs (AMD EPYC, AMD EPYC 9755, Intel Xeon).", "r²SCAN rough single points on the proposed forms in our DFT code, 4 runs (200 atoms): 152 to 285 s each on 16 vCPUs (Intel Xeon).", "relaxations with a learned potential, and not DFT, 6 runs (200 atoms): 4 to 10 s each on one shared H100.", "HSE06 relaxation in our DFT code, 3 runs (200 to 201 atoms): 378 to 619 s each on 16 vCPUs (AMD EPYC, Intel Xeon).", "HSE06 single point with a search for lower states in our DFT code (201 atoms): 45 s on one H200.", "HSE06 relaxation in our DFT code (200 atoms): 970 s on 32 vCPUs (AMD EPYC 9755).", "HSE06 single point with a search for lower states in our DFT code, 5 runs (200 atoms): 762 to 1,375 s each on 32 vCPUs (AMD EPYC, Intel Xeon).", "HISS single point with a search for lower states in our DFT code, 3 runs (200 atoms): 778 to 1,319 s each on 32 vCPUs (AMD EPYC, Intel Xeon).", "HISS single point with a search for lower states in our DFT code (201 atoms): 64 s on one H200.", "TASK single point with a search for lower states in our DFT code, 4 runs (200 to 201 atoms): 155 to 451 s each on 16 vCPUs (AMD EPYC, Intel Xeon).", "HSE06 relaxation in our DFT code (402 atoms): 1,641 s on 60 vCPUs (AMD EPYC).", "HSE06 relaxation in our DFT code, 3 runs (401 atoms): 52 to 95 s each on one H100."]}